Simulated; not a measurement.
{"formula": "Bi5Os2O12", "space_group": "C2/m", "property": "orbital make-up of the electronic states", "method": {"name": "r²SCAN, with Löwdin's projections of the states", "program": "our DFT code", "known_error": "In our tests on 61 crystals, our DFT code and VASP agreed within 0.05 eV on a centre and 1 point on a share nine times in ten, but another choice of orbitals often changes a share by 10 to 60% of itself, and typically moves a centre by 0.1 eV, or by 0.3 for an early metal's d and 0.7 for a metal's p."}, "notes": ["Our DFT code projects the states on free atoms' orbitals, made orthogonal by Löwdin's method, and our own script averages over energy, so counts and shares are approximate.", "A shell's centre is the mean energy of the middle 80% of its filled states, over all its element's atoms, and its marks are the means around their 10% and 90% points. Its count includes its share of the bonds, so a formally empty shell has one too.", "What a shell has below the lowest energy that is counted, as in the 2s bands of N, O and F, is left out, so its count can be short.", "Energies are from the valence-band top, and states are counted down to −12 eV, or −17 for Bi 6s. A shell may have gaps between its marks, so its centre is a mean and needn't be a level. Weight in a distant band can pull a mark far out, and the centre too.", "The shares of the highest filled and the lowest empty state are means over any states that are degenerate with them. Those within 0.3 eV can differ, since a flatter band nearby can outweigh that state.", "The rest of the states lies in shells that aren't named, such as most elements' outer s, or in no orbital, as between the atoms. Most metals' empty p shells aren't projected on, so their neighbours' counts and shares take in part of that weight.", "These states are calculated without spin–orbit coupling, which would split Bi 6p and Os 5d, and could mix or swap the make-up of the band edges.", "The remaining notes are on the crystal's structure and ground state.", "The ground state's band edges weren't searched for again with spin–orbit coupling, so its gap with that may be too wide. The ground state's two gaps alone don't show whether spin–orbit coupling has inverted the bands.", "The magnetic orders were compared without spin–orbit coupling, which is strong on Os, and can change which is lowest.", "r²SCAN can choose the wrong magnetic order, or give one to a crystal that really has none."], "caution": "The crystal's structure or ground state is in some doubt; see the notes after the results.", "values": {"filled_shells": {"Bi 6s": {"electrons_per_atom": 1.8, "centre_eV": -9.69, "lower_mark_eV": -11.7, "upper_mark_eV": -2.2}, "Bi 6p": {"electrons_per_atom": 1.3, "centre_eV": -5.23, "lower_mark_eV": -7.3, "upper_mark_eV": -2.6}, "Os 5d": {"electrons_per_atom": 5.6, "centre_eV": -4.74, "lower_mark_eV": -7.9, "upper_mark_eV": -0.7}, "O 2p": {"electrons_per_atom": 4.9, "centre_eV": -4.58, "lower_mark_eV": -7.8, "upper_mark_eV": -2.2}}, "shares_within_0.3_eV_of_the_valence_band_top_percent": {"Os 5d": 48, "O 2p": 40, "Bi 6p": 6, "Bi 6s": 4, "the rest": 2}, "shares_within_0.3_eV_of_the_conduction_band_bottom_percent": {"Os 5d": 58, "O 2p": 33, "Bi 6p": 5, "Bi 6s": 3, "the rest": 2}, "shares_of_the_highest_filled_state_percent": {"O 2p": 47, "Os 5d": 41, "Bi 6s": 6, "Bi 6p": 5, "the rest": 2}, "shares_of_the_lowest_empty_state_percent": {"Os 5d": 60, "O 2p": 32, "Bi 6p": 5, "Bi 6s": 2, "the rest": 2}}, "structure": {"cell": {"a": 13.167, "b": 5.716, "c": 7.9, "beta": 110.24}, "sites": [["Bi", "2a", 0, 0, 0], ["Bi", "4i", 0.3017, 0, 0.1543], ["Bi", "4i", 0.3063, 0, 0.6803], ["Os", "4h", 0, 0.2202, 0.5], ["O", "4i", 0.0097, 0, 0.3106], ["O", "4i", 0.4981, 0, 0.657], ["O", "8j", 0.1532, 0.2484, 0.0921], ["O", "8j", 0.1595, 0.2427, 0.6117]], "relaxed_in": "r²SCAN", "starting_structure": "a calculated one from the Alexandria database"}, "ground_state": {"method": "r²SCAN", "program": "our DFT code", "energy_above_hull_meV_per_atom": 50, "magnetic_order": "antiferromagnetic"}, "notes_on_the_results": {"notes": ["The remaining notes are on the crystal's structure and ground state.", "Without a U, the gap in r²SCAN of a compound with moments on an open d shell can be several times too narrow."]}, "run_times": {"this_property": ["Our DFT code, r²SCAN single point with density of states (38 atoms, 80 k-points, 336-point k-mesh for the density of states, spin-polarised): 7.1 min on 16 vCPUs (Intel Xeon)."]}}